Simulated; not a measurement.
{"material": "Au(001) on HfO₂(210) (polar orthorhombic hafnia structure)", "family": "metal films on oxides and halides", "design": {"metal": "Au(001)", "substrate": "o-HfO2(210)"}, "interface": "Au(001) on HfO₂(210) (polar orthorhombic hafnia structure)", "metal_structure": "fcc", "model": "A clean film on a clean face, at 0 K. It is strained to a common cell with at least six of its atoms to a layer, and never to a smaller one or a multiple of that, even where the two lattices match, so it usually meets the face at many different sites. The work of adhesion is the work to part them, or twice the metal's surface energy if that is less. The contact angle follows from it by the Young–Dupré equation.", "method": "r²SCAN+rVV10 with PAW at 450 eV, in the DFT code. The learned potential PET-MAD searched for the face's reconstruction and the film's placing, and DFT relaxed the lowest that it found, with the ceramic's lower half held and the film's outer layers rigid. There is no dipole correction. Each material's crystal and surface energy, and an insulator's band edges, were calculated once beforehand, and aren't among this design's timed runs.", "check_against_measurements": {"summary": "The work of adhesion was compared with published wetting, mostly read at second hand (Harding 1970, Ogino 1973, Li 1992, Gladkikh 2015, and others). Nearly all is of liquid drops, whose works were divided by 0.78, the median ratio of the liquids' measured tensions to the calculated surface energies. On 46 pairs, changes were 0.73 J/m² off, against 0.84 for predicting none, but changes of substrate alone were no better than predicting none, and Fe, Co and Ni on silica came out about 1 J/m² too low. So the least change is supported only for a change of metal. A single contact angle, fitted to all pairs, does better, at 0.60. Pairs that reacted in the laboratory were left out, though some are allowed here, such as Ti on MgO. The angle was not scored, and the height and the barrier are unchecked. Three pairs that were found later, on Y₂O₃ and BaTiO₃, were missed by 0.4 to 0.6 J/m², and leave those figures nearly as they are. Only 16 of the listed crystals were compared, so the rest are unchecked, as are films of Sb, Bi and compounds.", "properties": {"work of adhesion": {"bar": "missed, with an error in a change of 0.73 J/m² where at most 0.45 was allowed, and 73% of signs right where 80% were needed", "least_change_taken_as_resolved": "0.8 J/m²"}}, "failed": {"a work of adhesion's change between two substrates": "an error in a change of 0.68 J/m², against a bar of 0.45 and 0.60 for predicting no change"}}, "work_of_adhesion_J_per_m2": 0.96, "work_to_part_J_per_m2": 0.96, "work_to_part_before_sides_relax_J_per_m2": 1.13, "work_to_part_by_PET_MAD_J_per_m2": 0.53, "given_back_as_sides_relax_J_per_m2": {"film": 0.03, "ceramic": 0.14}, "contact_angle_degrees": 108, "metal_surface_energy_J_per_m2": 1.39, "ceramic_surface_energy_mean_of_both_faces_J_per_m2": 1.91, "first_layer_above_highest_ceramic_atom_angstrom": 2.05, "first_layer_to_nearest_ceramic_atom": {"Au–O": {"least_angstrom": 2.23, "mean_angstrom": 2.88, "film_atoms": 14, "film_atoms_near_the_least": 4, "near_means_within_angstrom": 0.35}, "Au–Hf": {"least_angstrom": 2.83, "mean_angstrom": 3.42, "film_atoms": 14, "film_atoms_near_the_least": 5, "near_means_within_angstrom": 0.35}}, "in_the_top_angstrom_of_a_cell_of_the_bare_face": "4 O and 2 Hf", "area_angstrom2": 114.2, "film_principal_strains": [0.042, -0.0689], "angle_as_laid_between_film_shortest_in_plane_bond_and_face_shortest_repeat_degrees": 36.8, "k_mesh": [3, 2, 1], "electron_barrier_with_HSE06_edges_eV": 3.29, "ceramic_HSE06_gap_on_its_mesh_eV": 6.14, "barrier_range_over_the_middle_atoms_eV": 0.81, "barrier_definition": "The bulk's HSE06 conduction edge, lined up on the electrostatic potential at the slab's middle atoms, less the slab's r²SCAN+rVV10 Fermi level. The range is the span of those atoms' line-ups. That span is between single sites of a thin, relaxed slab, and isn't the mean's error. In 173 test designs the innermost atoms alone moved the mean by at most about 0.25 eV.", "bulk_HSE06_and_r2SCAN_edges_seconds_on_16_CPUs": 103, "crystals": ["HfO₂ is indexed in Pca21, with a = 5.230 Å, b = 5.018 Å, c = 5.045 Å, as DFT relaxed it. It started from the Materials Project's entry mp-685097, which PET-MAD relaxed first."], "structure_relaxed_by_PET_MAD": {"cell_angstrom": [[0.0, -10.09, 0.0], [11.317, -5.045, 0.0], [0.0, 0.0, 28.234]], "elements": ["O", "O", "Hf", "Hf", "Hf", "Hf", "O", "O", "O", "O", "O", "O", "O", "O", "O", "O", "O", "O", "Hf", "Hf", "Hf", "Hf", "O", "O", "O", "O", "Hf", "Hf", "Hf", "Hf", "O", "O", "O", "O", "O", "O", "O", "O", "O", "O", "O", "O", "Hf", "Hf", "Hf", "Hf", "O", "O", "O", "O", "Hf", "Hf", "Hf", "Hf", "O", "O", "O", "O", "O", "O", "O", "O", "O", "O", "O", "O", "Hf", "Hf", "Hf", "Hf", "O", "O", "O", "O", "Hf", "Hf", "Hf", "Hf", "O", "O", "O", "O", "O", "O", "O", "O", "O", "O", "O", "O", "Hf", "Hf", "Hf", "Hf", "O", "O", "Au", "Au", "Au", "Au", "Au", "Au", "Au", "Au", "Au", "Au", "Au", "Au", "Au", "Au", "Au", "Au", "Au", "Au", "Au", "Au", "Au", "Au", "Au", "Au", "Au", "Au", "Au", "Au", "Au", "Au", "Au", "Au", "Au", "Au", "Au", "Au", "Au", "Au", "Au", "Au", "Au", "Au", "Au", "Au", "Au", "Au", "Au", "Au", "Au", "Au", "Au", "Au", "Au", "Au", "Au", "Au"], "positions_angstrom": [[10.199, -9.206, 5.508], [10.199, -14.25, 5.508], [0.212, -8.022, 6.302], [0.212, -2.978, 6.302], [5.941, -9.956, 6.146], [5.941, -4.911, 6.146], [4.4, -8.933, 5.5], [4.4, -3.888, 5.5], [7.528, -8.741, 6.277], [7.528, -3.696, 6.277], [7.642, -6.174, 6.505], [7.642, -11.219, 6.505], [1.828, -9.152, 6.467], [1.828, -4.107, 6.467], [1.839, -6.641, 6.583], [1.839, -1.596, 6.583], [5.186, -6.652, 6.861], [5.186, -11.697, 6.861], [3.476, -7.803, 6.874], [3.476, -2.758, 6.874], [9.126, -9.978, 7.008], [9.126, -4.933, 7.008], [10.366, -6.66, 7.223], [10.366, -11.705, 7.223], [5.681, -9.193, 7.959], [5.681, -4.148, 7.959], [7.016, -7.485, 7.928], [7.016, -12.53, 7.928], [1.586, -10.247, 8.193], [1.586, -5.202, 8.193], [11.048, -9.111, 8.012], [11.048, -14.156, 8.012], [3.173, -8.876, 8.583], [3.173, -3.831, 8.583], [3.252, -6.34, 8.79], [3.252, -11.385, 8.79], [8.513, -8.822, 8.686], [8.513, -13.867, 8.686], [8.553, -6.32, 8.994], [8.553, -11.365, 8.994], [0.805, -6.847, 9.258], [0.805, -1.802, 9.258], [10.24, -7.563, 9.221], [10.24, -12.608, 9.221], [4.739, -10.086, 9.523], [4.739, -5.041, 9.523], [5.848, -6.874, 9.529], [5.848, -11.919, 9.529], [1.331, -9.362, 10.249], [1.335, -4.323, 10.242], [2.48, -7.616, 10.295], [2.482, -2.574, 10.296], [8.351, -10.048, 10.566], [8.355, -5.0, 10.57], [6.463, -9.34, 10.537], [6.467, -4.298, 10.542], [10.007, -8.811, 10.839], [10.003, -13.852, 10.845], [10.086, -6.276, 11.096], [10.084, -11.324, 11.099], [3.996, -8.875, 11.032], [4.007, -3.828, 11.037], [4.091, -6.356, 11.226], [4.098, -11.407, 11.223], [7.552, -6.572, 11.813], [7.56, -11.623, 11.805], [5.711, -7.674, 11.594], [5.726, -2.628, 11.598], [0.268, -10.036, 11.896], [0.275, -5.007, 11.889], [1.602, -6.693, 11.906], [1.607, -1.622, 11.897], [8.214, -9.197, 12.601], [8.221, -4.155, 12.626], [9.45, -7.488, 12.716], [9.445, -12.515, 12.74], [3.813, -10.283, 12.879], [3.817, -5.22, 12.882], [2.079, -9.179, 12.969], [2.073, -4.124, 12.926], [5.423, -9.1, 13.169], [5.445, -4.059, 13.196], [5.436, -6.564, 13.336], [5.456, -11.605, 13.331], [10.939, -8.72, 13.272], [10.939, -13.755, 13.281], [11.021, -6.246, 13.532], [11.027, -11.291, 13.528], [2.872, -6.341, 14.337], [2.922, -1.394, 14.309], [1.283, -7.491, 13.793], [1.276, -2.451, 13.765], [7.026, -10.442, 13.634], [7.035, -5.43, 13.632], [8.386, -6.799, 14.28], [8.393, -11.772, 14.297], [6.19, -19.573, 16.269], [7.49, -11.867, 16.454], [6.64, -15.773, 16.484], [9.05, -14.102, 16.454], [11.41, -22.397, 16.509], [8.467, -17.851, 16.369], [10.914, -16.066, 16.415], [13.223, -14.26, 16.39], [9.967, -20.132, 16.449], [12.256, -18.416, 16.488], [15.169, -16.19, 16.291], [14.191, -20.307, 16.323], [5.174, -13.543, 16.34], [4.334, -17.619, 16.43], [3.906, -9.446, 18.542], [5.527, -11.581, 18.493], [4.654, -15.595, 18.582], [7.079, -13.788, 18.587], [9.487, -12.014, 18.584], [6.308, -17.745, 18.563], [8.717, -15.962, 18.572], [11.14, -14.193, 18.592], [7.971, -19.861, 18.507], [10.35, -18.095, 18.568], [12.86, -16.291, 18.501], [11.961, -20.31, 18.567], [14.43, -18.446, 18.403], [13.602, -22.413, 18.5], [5.886, -19.734, 20.684], [7.503, -11.806, 20.684], [6.694, -15.77, 20.684], [9.119, -13.968, 20.684], [11.544, -22.256, 20.684], [8.311, -17.932, 20.684], [10.736, -16.13, 20.684], [13.161, -14.328, 20.684], [9.928, -20.094, 20.684], [12.353, -18.292, 20.684], [14.778, -16.491, 20.684], [13.97, -20.454, 20.684], [5.078, -13.608, 20.684], [4.269, -17.572, 20.684], [3.865, -9.464, 22.734], [5.482, -11.626, 22.734], [4.673, -15.59, 22.734], [7.098, -13.788, 22.734], [9.524, -11.986, 22.734], [6.29, -17.752, 22.734], [8.715, -15.95, 22.734], [11.14, -14.148, 22.734], [7.907, -19.914, 22.734], [10.332, -18.112, 22.734], [12.757, -16.31, 22.734], [11.949, -20.274, 22.734], [14.374, -18.472, 22.734], [13.565, -22.436, 22.734]]}, "structure_relaxed_by_DFT": {"cell_angstrom": [[0.0, -10.09, 0.0], [11.317, -5.045, 0.0], [0.0, 0.0, 28.234]], "elements": ["O", "O", "Hf", "Hf", "Hf", "Hf", "O", "O", "O", "O", "O", "O", "O", "O", "O", "O", "O", "O", "Hf", "Hf", "Hf", "Hf", "O", "O", "O", "O", "Hf", "Hf", "Hf", "Hf", "O", "O", "O", "O", "O", "O", "O", "O", "O", "O", "O", "O", "Hf", "Hf", "Hf", "Hf", "O", "O", "O", "O", "Hf", "Hf", "Hf", "Hf", "O", "O", "O", "O", "O", "O", "O", "O", "O", "O", "O", "O", "Hf", "Hf", "Hf", "Hf", "O", "O", "O", "O", "Hf", "Hf", "Hf", "Hf", "O", "O", "O", "O", "O", "O", "O", "O", "O", "O", "O", "O", "Hf", "Hf", "Hf", "Hf", "O", "O", "Au", "Au", "Au", "Au", "Au", "Au", "Au", "Au", "Au", "Au", "Au", "Au", "Au", "Au", "Au", "Au", "Au", "Au", "Au", "Au", "Au", "Au", "Au", "Au", "Au", "Au", "Au", "Au", "Au", "Au", "Au", "Au", "Au", "Au", "Au", "Au", "Au", "Au", "Au", "Au", "Au", "Au", "Au", "Au", "Au", "Au", "Au", "Au", "Au", "Au", "Au", "Au", "Au", "Au", "Au", "Au"], "positions_angstrom": [[10.199, -9.206, 5.508], [10.199, -14.25, 5.508], [0.212, -8.022, 6.302], [0.212, -2.978, 6.302], [5.941, -9.956, 6.146], [5.941, -4.911, 6.146], [4.4, -8.933, 5.5], [4.4, -3.888, 5.5], [7.528, -8.741, 6.277], [7.528, -3.696, 6.277], [7.642, -6.174, 6.505], [7.642, -11.219, 6.505], [1.828, -9.152, 6.467], [1.828, -4.107, 6.467], [1.839, -6.641, 6.583], [1.839, -1.596, 6.583], [5.186, -6.652, 6.861], [5.186, -11.697, 6.861], [3.476, -7.803, 6.874], [3.476, -2.758, 6.874], [9.126, -9.978, 7.008], [9.126, -4.933, 7.008], [10.366, -6.66, 7.223], [10.366, -11.705, 7.223], [5.681, -9.193, 7.959], [5.681, -4.148, 7.959], [7.016, -7.485, 7.928], [7.016, -12.53, 7.928], [1.586, -10.247, 8.193], [1.586, -5.202, 8.193], [11.048, -9.111, 8.012], [11.048, -14.156, 8.012], [3.173, -8.876, 8.583], [3.173, -3.831, 8.583], [3.252, -6.34, 8.79], [3.252, -11.385, 8.79], [8.513, -8.822, 8.686], [8.513, -13.867, 8.686], [8.553, -6.32, 8.994], [8.553, -11.365, 8.994], [0.805, -6.847, 9.258], [0.805, -1.802, 9.258], [10.24, -7.563, 9.221], [10.24, -12.608, 9.221], [4.739, -10.086, 9.523], [4.739, -5.041, 9.523], [5.848, -6.874, 9.529], [5.848, -11.919, 9.529], [1.338, -9.37, 10.244], [1.344, -4.331, 10.236], [2.483, -7.616, 10.289], [2.484, -2.574, 10.29], [8.361, -10.044, 10.563], [8.364, -4.995, 10.568], [6.464, -9.35, 10.536], [6.469, -4.306, 10.542], [10.017, -8.808, 10.834], [10.012, -13.848, 10.842], [10.093, -6.271, 11.092], [10.089, -11.32, 11.094], [3.998, -8.872, 11.029], [4.009, -3.826, 11.035], [4.091, -6.354, 11.221], [4.094, -11.405, 11.216], [7.561, -6.575, 11.797], [7.567, -11.628, 11.79], [5.717, -7.671, 11.586], [5.729, -2.627, 11.59], [0.278, -10.036, 11.895], [0.286, -5.01, 11.888], [1.595, -6.708, 11.891], [1.593, -1.639, 11.882], [8.219, -9.196, 12.586], [8.231, -4.156, 12.617], [9.46, -7.488, 12.708], [9.452, -12.511, 12.737], [3.818, -10.284, 12.869], [3.83, -5.225, 12.88], [2.076, -9.189, 12.956], [2.077, -4.138, 12.92], [5.435, -9.105, 13.156], [5.461, -4.067, 13.187], [5.447, -6.572, 13.327], [5.461, -11.611, 13.319], [10.94, -8.722, 13.264], [10.938, -13.756, 13.276], [11.032, -6.245, 13.54], [11.039, -11.289, 13.529], [2.89, -6.364, 14.303], [2.927, -1.402, 14.261], [1.286, -7.498, 13.783], [1.282, -2.463, 13.758], [7.028, -10.446, 13.614], [7.047, -5.441, 13.619], [8.404, -6.802, 14.267], [8.404, -11.753, 14.28], [6.093, -19.651, 16.233], [7.472, -11.903, 16.413], [6.648, -15.758, 16.436], [9.061, -14.101, 16.388], [11.428, -22.376, 16.467], [8.353, -17.938, 16.327], [10.905, -16.065, 16.308], [13.239, -14.232, 16.314], [10.006, -20.11, 16.398], [12.297, -18.366, 16.463], [15.08, -16.25, 16.306], [14.142, -20.316, 16.318], [5.143, -13.56, 16.264], [4.352, -17.588, 16.355], [3.906, -9.441, 18.461], [5.515, -11.6, 18.44], [4.654, -15.599, 18.49], [7.09, -13.788, 18.512], [9.495, -12.01, 18.489], [6.306, -17.747, 18.475], [8.722, -15.971, 18.461], [11.126, -14.212, 18.502], [7.967, -19.87, 18.413], [10.349, -18.096, 18.477], [12.855, -16.284, 18.405], [11.975, -20.307, 18.498], [14.448, -18.432, 18.381], [13.609, -22.42, 18.428], [5.892, -19.736, 20.563], [7.508, -11.808, 20.563], [6.7, -15.772, 20.563], [9.125, -13.97, 20.563], [11.55, -22.258, 20.563], [8.317, -17.934, 20.563], [10.742, -16.132, 20.563], [13.167, -14.331, 20.563], [9.933, -20.096, 20.563], [12.358, -18.294, 20.563], [14.784, -16.493, 20.563], [13.975, -20.456, 20.563], [5.083, -13.61, 20.563], [4.275, -17.574, 20.563], [3.871, -9.466, 22.613], [5.487, -11.628, 22.613], [4.679, -15.592, 22.613], [7.104, -13.79, 22.613], [9.529, -11.988, 22.613], [6.296, -17.754, 22.613], [8.721, -15.952, 22.613], [11.146, -14.15, 22.613], [7.912, -19.916, 22.613], [10.338, -18.114, 22.613], [12.762, -16.312, 22.613], [11.954, -20.276, 22.613], [14.379, -18.475, 22.613], [13.571, -22.438, 22.613]]}, "run_times": ["search of a film's placings with PET-MAD (152 atoms): 118 s on 16 vCPUs (AMD EPYC).", "r²SCAN+rVV10 relaxation of a slab, 5 runs (56 to 152 atoms): 46 to 435 s each on 16 vCPUs (AMD EPYC, Intel Xeon).", "r²SCAN+rVV10 levels of a slab (152 atoms): 153 s on 16 vCPUs (AMD EPYC)."]}